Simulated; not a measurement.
{"formula": "Ni2CoSe4", "space_group": "P-1", "property": "plasma frequency and Fermi velocity", "method": {"name": "r²SCAN", "program": "The DFT code and BoltzTraP2 26.3.1", "known_error": "In our tests on 28 metals, its plasma frequencies missed the measured ones by 13% in the median and were mostly too high, most of all in the magnets Fe and FeSn, at 1.7 and 2.6 times the measured."}, "notes": ["BoltzTraP2 interpolated the bands from 1276 irreducible k-points. The sums over the Fermi surface are at 300 K, without spin–orbit coupling. The plasma frequency is Drude's, unscreened. All electrons are taken to have one mean free path λ, which isn't calculated. Correlations that make electrons heavier are left out.", "These are the figures of the magnetic order that is given, and can change much with that order.", "The remaining notes are on the crystal's structure and ground state.", "Without a U, r²SCAN can turn an insulating sulfide or selenide with moments into a metal, as r²SCAN did GaV₄S₈ in our tests, though most such metals had no gap in HSE06 either."], "caution": "The crystal's structure or ground state is in some doubt; see the notes after the results.", "structure": {"cell": {"a": 3.742, "b": 5.988, "c": 6.029, "alpha": 64.01, "beta": 86.16, "gamma": 76.96}, "sites": [["Ni", "2i", 0.3552, 0.449, 0.3089], ["Co", "1a", 0, 0, 0], ["Se", "2i", 0.0904, 0.7594, 0.4455], ["Se", "2i", 0.4142, 0.2451, 0.0397]], "relaxed_in": "r²SCAN", "starting_structure": "a calculated one from the Alexandria database"}, "values": {"plasma_frequency_eV": 2.13, "rms_fermi_velocity_1e5_m_per_s": 2.78, "resistivity_times_mean_free_path_1e-16_ohm_m2": 32.8, "lowest_plasma_frequency_eV": 1.64, "highest_plasma_frequency_eV": 2.47, "resistivity_times_mean_free_path_along_best_axis_1e-16_ohm_m2": 26.1, "resistivity_times_mean_free_path_along_worst_axis_1e-16_ohm_m2": 50.4}, "ground_state": {"method": "r²SCAN", "program": "dft", "energy_above_hull_meV_per_atom": 70, "magnetic_order": "antiferromagnetic"}, "notes_on_the_results": {"notes": ["The plasma frequency is 2.47 eV at 12° from b, 2.20 at 22° from the normal to the ab plane and 1.64 at 17° from the normal to the bc plane, with a root mean square of 2.13. On their own k-mesh, these sums have 0.38 states per eV and atom at the Fermi level.", "The resistivity times λ is 26.1 × 10⁻¹⁶ Ω m² at 9° from b, 30.0 at 17° from the normal to the ab plane and 50.4 at 13° from the normal to the bc plane, with a harmonic mean of 32.8.", "The remaining notes are on the crystal's structure and ground state.", "The crystal lies 70 meV per atom above another structure of this formula, one built by analogy with a form of Ni₂CoS₄, in space group Imma.", "DFT often gives a metal weak moments that the real one lacks, so this one's may not be real."]}, "run_times": {"this_property": ["r²SCAN single point with band energies, 7 runs (14 atoms, 432 k-points, spin-polarised): from 86 s (bands at 170 k-points) to 2.5 min (bands at 485 k-points) on 16 vCPUs (Intel Xeon), summing to 15 min.", "BoltzTraP2, band interpolation and Boltzmann transport, 3 runs (14 atoms, 14 bands): from 4 s (170 irreducible k-points) to 10 s (1,276 irreducible k-points) on 4 vCPUs (AMD EPYC), summing to 18 s.", "Together these used 4.0 vCPU-hours."]}}